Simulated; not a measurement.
{"formula": "YbAgGe", "space_group": "P-62m", "property": "the elastic constants, and the bulk, shear and Young's moduli", "method": {"name": "small strains, starting from the crystal as relaxed in r²SCAN+D4", "program": "our DFT code", "run_in": "r²SCAN+D4", "as_run": ["Our DFT code strained the relaxed crystal, in r²SCAN+D4."], "in_general": "The cell is strained slightly along each independent direction, its atoms are relaxed, and the elastic constants are read from the stresses, in the ground state's own method and magnetic order. The moduli are Hill's means for a dense polycrystal at 0 K. They say how a perfect crystal gives at first, and nothing of when it yields or breaks. Our DFT code, VASP or ABINIT gives the forces and stresses, and our own scripts fit the constants to them. Outside our DFT code they also relax the atoms, and they correct VASP's stress for its cutoff."}, "notes": ["Our DFT code strained the relaxed crystal, in r²SCAN+D4."], "caution": "Some of these results are doubtful; see the notes after them.", "structure": {"cell": {"a": 7.078, "c": 4.224}, "sites": [["Yb", "3f", 0.4217, 0, 0], ["Ag", "3g", 0.7535, 0, 0.5], ["Ge", "1a", 0, 0, 0], ["Ge", "2d", "1/3", "2/3", 0.5]], "relaxed_in": "r²SCAN+D4", "starting_structure": "a measured one from the Crystallography Open Database"}, "values": {"bulk_modulus_in_GPa": null, "shear_modulus_in_GPa": null, "Young's_modulus_in_GPa": null}, "notes_on_the_results": {"notes": ["Stiffness: no reliable result. A strained cell lies 0.8 meV per atom higher than it would if its stress were linear in the strain, so the stresses give no reliable elastic constants. That can happen where a strain lets an open shell's orbitals or spins settle into another state, or where the crystal is near an instability.", "A linear fit to the stresses all the same gives, in GPa, C₁₁ = 113, C₁₂ = 53.8, C₁₃ = 66.9, C₃₃ = 109, C₄₄ = 55.5 (atoms relaxed under strains of about 2%, x along a and y in the plane of a and b). Hill's mean of those gives a bulk modulus of 79.0 GPa and a shear modulus of 35.2 GPa. These numbers may be far off, and don't count as results."]}, "run_times": {"this_calculation": ["Our DFT code, r²SCAN+D4 relaxation in a fixed cell for the elastic constants, 7 runs (9 atoms, 1,600 k-points, spin-polarised): from 3.5 min (3 steps) to 50 min (5 steps) on 16 vCPUs, summing to 1.9 h.", "Our DFT code, r²SCAN+D4 relaxation in a fixed cell for the elastic constants, with its SCF unconverged, 2 runs (9 atoms, 1,600 k-points, spin-polarised): 27 to 31 min each on 16 vCPUs.", "dftd4, D4 dispersion coefficients under strain (9 atoms): 1 s on 4 vCPUs (AMD EPYC).", "Together these used 46 vCPU-hours."]}}